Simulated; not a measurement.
{"formula": "BN", "space_group": "P6_3/mmc", "property": "point defect", "of": {"defect": "N vacancy"}, "method": {"name": "r²SCAN+rVV10 supercell at one k-point, searched from several starting structures in PBEsol, corrected for its size, and set against HSE06's band edges", "program": "VASP 6.6.1, with our DFT code for the band edges and the permittivity, and pydefect 0.10.1 for the correction", "known_error": "Seven anion vacancies' levels were 0.6 eV from measured ones on average; formation energies were 0.5 eV off for Schottky and Frenkel pairs, nearly all in halides, and a like calculation of neutral oxygen vacancies was 0.8 eV off."}, "notes": ["Charges from +3 to −1 were calculated, in a supercell of 96 atoms whose images lie 10.0 Å apart. There, at one mean-value k-point, away from Γ, VASP relaxed twelve defect structures with PBEsol, and then, with r²SCAN+rVV10, the best at each charge that the defect held. A relaxation stops, often at its first step in the second functional, once it is predicted to gain under 4 meV more in the first or 8 meV in the second, and that gain is counted. One that runs out of steps may have up to 50 meV left. The size correction (after Kumagai and Oba) uses a static permittivity of 3.0 to 6.3 by axis.", "N₂ is taken as no richer than at 1000 K and 1 bar, and all else is at 0 K.", "The remaining notes are on the crystal's structure and ground state.", "A crystal with this formula and space group has been made, but this one began from another, predicted structure, and needn't have the same arrangement of atoms.", "The gap in r²SCAN+rVV10 is typically 20 to 30% too narrow, by our tests."], "caution": "Some of these results are doubtful; see the notes after them.", "structure": {"cell": {"a": 2.5, "c": 6.587}, "sites": [["B", "2b", 0, 0, 0.25], ["N", "2c", "1/3", "2/3", 0.25]], "relaxed_in": "r²SCAN+rVV10", "starting_structure": "a calculated one from the Alexandria database"}, "values": {"host_band_gap_eV": 4.87, "stable_charges": [1, 0, -1], "transition_levels": [{"charges": "+1/0", "above_valence_band_eV": 3.17, "below_conduction_band_eV": 1.7}, {"charges": "0/-1", "above_valence_band_eV": 4.28, "below_conduction_band_eV": 0.6}], "formation_energy_with_fermi_level_at_valence_band_top_eV": {"+1": 2.08, "0": 5.25, "-1": 9.53}, "formation_energy_with_fermi_level_in_mid_gap_eV": 4.52, "growth_for_these_energies": {"favours_the_defect": "most", "chemical_potentials_from_elements_at_0_K_eV": {"N": -2.81}, "in_equilibrium_with": ["elemental B"]}, "opposite_growth": {"chemical_potentials_from_elements_at_0_K_eV": {"N": -1.03}, "in_equilibrium_with": ["N₂ gas at 1000 K and 1 bar"], "adds_to_formation_energy_eV": 1.79}, "unpaired_electrons": {"+1": 0, "0": 1, "-1": 0}, "capture_of_a_carrier": {"charge_before": 0, "captures": "hole", "zero_phonon_line_eV": 3.17, "relaxation_energy_eV": 0.52, "mean_phonon_energy_meV": 113, "huang_rhys_factor": 4.6, "classical_barrier_to_nonradiative_capture_eV": 3.41, "emission_peak_if_radiative_eV": 2.66, "emission_width_at_300_K_eV": 0.58}}, "ground_state": {"method": "r²SCAN+rVV10", "program": "our DFT code", "energy_above_hull_meV_per_atom": 0, "magnetic_order": "none"}, "notes_on_the_results": {"notes": ["The perfect crystal gains by a distortion that a defect or a carrier set off in another calculation, so it is probably unstable at 0 K, and these numbers are for the undistorted form.", "Aligned by the mean electrostatic potential, HSE06's valence-band top lies 0.53 eV below r²SCAN+rVV10's, and its conduction-band bottom 0.19 eV above r²SCAN+rVV10's, whose gap is 4.16 eV with the supercell's settings. Unless it is said below, a deep level stays put while those edges move, so its depth changes by that edge's shift.", "At a charge of +1, its 3 nearest B (at first 1.44 Å away) move by under 0.05 Å on average. At a charge of 0, with one unpaired electron and 52% of the atoms' spin on three B, its 3 nearest B (at first 1.44 Å away) move about 0.1 Å inwards. At a charge of −1, its 3 nearest B (at first 1.44 Å away) move about 0.25 Å inwards.", "At a charge of 0 the defect can capture a hole from the valence-band top, which frees 3.17 eV. The atoms then move, by 0.8 amu^½ Å in mass-weighted distance, and give 0.52 eV to phonons, so the emission peaks at 2.66 eV. Of that relaxation, 0.13 eV is the correction for the cell's size, mostly for the ions' polarisation beyond it. The motion and its forces are only those within the cell. By the forces that set off that motion, the phonons' mean energy is 113 meV, and so the Huang–Rhys factor is 4.6. That makes the band 0.57 eV wide at half its height in the cold, and 0.58 eV at 300 K. The two states' parabolas cross 3.4 eV up, which is the classical barrier to capture without light. Any error in HSE06's gap passes into these energies. Stiff modes rule the phonons' mean energy, so the Huang–Rhys factor is a lower bound. In our tests in GaN, this method's emission peaks were 0.15 to 0.9 eV too low.", "HSE06 often makes so wide a gap too narrow, by a few tenths of an eV or, in the widest, by over 2 eV, so levels may lie further from one edge or both than is given, and one just inside the true gap may be missed. The edges' error also passes into the formation energies of charged states, and of those with a shallow or localised carrier."]}, "run_times": {"this_property": ["Our DFT code, r²SCAN single point, 2 runs (4 atoms): 3 s (324 k-points) and 4 s (1,350 k-points) on 4 vCPUs (AMD EPYC).", "Our DFT code, r²SCAN single point with band energies, 4 runs (4 atoms, 324 k-points): from 3 s (bands at 15 k-points) to 5 s (bands at 158 k-points) on 4 vCPUs (AMD EPYC), summing to 15 s.", "Our DFT code, HSE06 single point with band energies (4 atoms, 192 k-points, bands at 5 k-points): 9 s on 16 vCPUs (AMD EPYC).", "Our DFT code, r²SCAN single point with band energies (4 atoms, 720 k-points, bands at 4 k-points): 4 s on 4 vCPUs (AMD EPYC).", "Our DFT code, r²SCAN DFPT Γ-point phonons, permittivity and Born charges with their ground state (4 atoms, 324 k-points, further k-points of its own for the field's response): 11 s on 4 vCPUs (AMD EPYC).", "pydefect, finite-size charge corrections, 13 runs: 2 to 3 s each on 4 vCPUs (Intel Xeon), summing to 29 s.", "Its runs, timed or not, include those on the perfect crystal, and any on an element, but not those behind its hull of competing phases."]}}